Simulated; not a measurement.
{"formula": "YPdBi", "space_group": "P6_3mc", "property": "optical response and colour of a metal", "method": {"name": "r²SCAN", "program": "dft", "known_error": "In our tests on 21 metals, its reflectance near 633 nm missed the measured one by 4 percentage points in the median, but by 19 to 28 in copper, TiN and AuAl₂, and in an earlier test by 38 in VN."}, "notes": ["The spectrum is that of independent particles, without local fields or spin–orbit coupling. The free electrons' damping isn't calculated, but taken as 0.1 eV. The transitions between bands are smeared by 0.1 eV, and their lifetimes, which would smooth peaks and dips, are left out.", "A reflectance is a flat surface's at normal incidence, and the colour is that of its mirror reflection in daylight. They and ε are means over polarisations. The film is free-standing and has that mean ε, and the sunlight is AM1.5G. The sphere is far smaller than the wavelength, and a value for a range is a mean over photon energy."], "caution": "Some of these results are doubtful; see the notes after them.", "structure": {"cell": {"a": 4.666, "c": 7.624}, "sites": [["Y", "2a", 0, 0, 0], ["Pd", "2b", "1/3", "2/3", 0.1518], ["Bi", "2b", "1/3", "2/3", 0.7697]], "relaxed_in": "r²SCAN", "starting_structure": "a calculated one from the Alexandria database"}, "values": {"unscreened_plasma_energy_of_free_electrons_eV": null, "polarisation_of_plasmon_and_onset": "none, as they are those of the mean ε", "lowest_plasmon_eV": null, "interband_onset_eV": null, "reflectance_percent": {"450 nm": 50, "550 nm": 49, "633 nm": 46, "650 nm": 46}, "permittivity_at_633_nm": {"ε1": 16, "ε2": 16}, "interband_ε2": {"0.5 eV": 16, "0.75 eV": 20, "1 eV": 15, "1.25 eV": 12, "1.5 eV": 12, "2 eV": 16, "3 eV": 15, "5 eV": 8.8}, "colour_CIELAB": {"L*": 75, "a*": -3, "b*": -2, "C*": 3}, "sunlight_absorbed_by_an_opaque_piece_percent": 54, "daylight_through_a_10_nm_film_percent": 22, "width_of_hyperbolic_range_eV": 0.0, "absorption_of_a_small_sphere_in_water_um2_per_um3": {"400 to 700 nm": 10, "700 to 1350 nm": 3.5}, "mean_interband_ε2_from_800_to_2500_nm": 15}, "ground_state": {"method": "r²SCAN", "program": "dft", "energy_above_hull_meV_per_atom": 91, "magnetic_order": "none"}, "notes_on_the_results": {"notes": ["In this method it is a semimetal, whose few free carriers depend on how the Fermi level is smeared. Their plasma energy comes out about 1.0 eV (1.1 across c and 0.8 along c), which is too rough to count as a value, and the plasmon gets none either.", "Up to 8 eV, the mean ε₂ of the transitions between bands has local peaks of 20 at 0.8 eV, 23 at 2.5 eV and 9.3 at 6.2 eV. It is already over 1 at 0.3 eV, the lowest energy that is looked at, so no onset is given.", "The absorption of a small sphere of it in water has no strong, clear peak between 0.5 and 5 eV, but rises to 55 μm² per μm³ by 5 eV. The sphere's plasmon needs ε₁ near −3.5 and a small ε₂.", "From 2.66 eV to 3.29 eV, ε₁ is negative for one polarisation and positive for another, and that is the widest of several such stretches. But to count as hyperbolic it has to be larger in size than ε₂ in both, and no such range is 0.05 eV wide. Within that stretch it comes nearest at 3.16 eV, where ε is 3.8 + 14i across c and −1.5 + 13i along c.", "The remaining notes are on the crystal's structure and ground state.", "The crystal lies 91 meV per atom above another structure of this formula, one from the Materials Project in space group F-43m.", "Spin–orbit coupling takes the ground state's density of states at the Fermi level from 0.08 to 0.06 per eV per atom."]}, "run_times": {"this_property": ["r²SCAN single point with independent-particle optics (6 atoms, 600 k-points, 105 bands, k·p interpolation between the k-points): 1.8 min on 4 vCPUs (Intel Xeon)."]}}